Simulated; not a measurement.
{"formula": "Nd(HSeO3)(SeO3)·2H2O", "space_group": "P2_12_12_1", "property": "electric field gradients and quadrupole couplings", "method": {"name": "r²SCAN+rVV10", "program": "our DFT code", "known_error": "In our tests on 74 crystals, 83 quadrupole couplings of various elements lay typically 10% from the measured ones, and within 25% four times in five, though small ones can be far off."}, "notes": ["The gradients are for atoms at rest. Vzz is the tensor's principal value of largest size. A coupling is the size of eQVzz/h, for the isotope's tabulated quadrupole moment Q (Stone, IAEA, INDC(NDS)-0833, 2021). A site's number counts its element's sites in the structure's order.", "Our tests had no ²H. Where water or a CH₃, NH₃ or NH₄ group turns, a measured coupling is an average, and can be far smaller.", "Any hyperfine field from the 4f moments of Nd is left out.", "The remaining notes are on the crystal's structure and ground state.", "Nd is calculated as trivalent, with its 4f electrons held in the core, so their moment and levels are left out. Its PAW file is pslibrary's, regenerated with an added f projector that was set by agreement with VASP.", "The gap in r²SCAN+rVV10 is usually too narrow, but the 4f levels that are left out, above all Pr's and Tb's, can really lie inside a wide gap, and make the real one narrower still."], "caution": "Some of these results are doubtful; see the notes after them.", "structure": {"cell": {"a": 6.63, "b": 7.076, "c": 16.004}, "sites": [["Nd", "4a", 0.1189, 0.1569, 0.2081], ["H", "4a", 0.0155, 0.4764, 0.0985], ["H", "4a", 0.104, 0.0944, 0.9638], ["H", "4a", 0.0815, 0.2504, 0.8954], ["H", "4a", 0.1164, 0.3313, 0.0341], ["H", "4a", 0.2409, 0.1705, 0.5421], ["Se", "4a", 0.1706, 0.3437, 0.4235], ["Se", "4a", 0.1483, 0.3475, 0.725], ["O", "4a", 0.0249, 0.8388, 0.6976], ["O", "4a", 0.1158, 0.231, 0.5206], ["O", "4a", 0.0548, 0.9557, 0.0821], ["O", "4a", 0.1516, 0.218, 0.9473], ["O", "4a", 0.1453, 0.155, 0.3604], ["O", "4a", 0.1229, 0.3817, 0.0921], ["O", "4a", 0.1952, 0.4779, 0.2616], ["O", "4a", 0.1947, 0.8331, 0.2526]], "relaxed_in": "r²SCAN+rVV10", "starting_structure": "a calculated one from the Materials Project"}, "values": {"sites": {"Nd": {"Vzz_1e21_V_per_m2": null}, "H1": {"Vzz_1e21_V_per_m2": 3.36, "asymmetry": 0.12, "isotope": "2H", "quadrupole_coupling_size_MHz": 0.232, "highest_NQR_line_MHz": 0.181}, "H2": {"Vzz_1e21_V_per_m2": 4.2, "asymmetry": 0.1, "isotope": "2H", "quadrupole_coupling_size_MHz": 0.29, "highest_NQR_line_MHz": 0.225}, "H3": {"Vzz_1e21_V_per_m2": 3.46, "asymmetry": 0.13, "isotope": "2H", "quadrupole_coupling_size_MHz": 0.239, "highest_NQR_line_MHz": 0.187}, "H4": {"Vzz_1e21_V_per_m2": 2.78, "asymmetry": 0.14, "isotope": "2H", "quadrupole_coupling_size_MHz": 0.192, "highest_NQR_line_MHz": 0.151}, "H5": {"Vzz_1e21_V_per_m2": 3.0, "asymmetry": 0.15, "isotope": "2H", "quadrupole_coupling_size_MHz": 0.207, "highest_NQR_line_MHz": 0.163}, "Se1": {"Vzz_1e21_V_per_m2": -37.0, "asymmetry": 0.27}, "Se2": {"Vzz_1e21_V_per_m2": -35.7, "asymmetry": 0.09}, "O1": {"Vzz_1e21_V_per_m2": 13.2, "asymmetry": 0.07, "Vzz_axis": "towards a neighbouring Se", "isotope": "17O", "quadrupole_coupling_size_MHz": 8.15, "highest_NQR_line_MHz": 2.44}, "O2": {"Vzz_1e21_V_per_m2": -14.1, "asymmetry": 0.81, "Vzz_axis": "at 90° to the line to its nearest atom, an H", "isotope": "17O", "quadrupole_coupling_size_MHz": 8.72, "highest_NQR_line_MHz": 2.38}, "O3": {"Vzz_1e21_V_per_m2": 14.2, "asymmetry": 0.22, "Vzz_axis": "towards a neighbouring Se", "isotope": "17O", "quadrupole_coupling_size_MHz": 8.79, "highest_NQR_line_MHz": 2.61}, "O4": {"Vzz_1e21_V_per_m2": -14.1, "asymmetry": 0.81, "Vzz_axis": "at 87° to the line to its nearest atom, an H", "isotope": "17O", "quadrupole_coupling_size_MHz": 8.7, "highest_NQR_line_MHz": 2.37}, "O5": {"Vzz_1e21_V_per_m2": 13.6, "asymmetry": 0.08, "Vzz_axis": "towards a neighbouring Se", "isotope": "17O", "quadrupole_coupling_size_MHz": 8.4, "highest_NQR_line_MHz": 2.52}, "O6": {"Vzz_1e21_V_per_m2": -11.9, "asymmetry": 0.83, "Vzz_axis": "at 87° to the line to its nearest atom, an H", "isotope": "17O", "quadrupole_coupling_size_MHz": 7.38, "highest_NQR_line_MHz": 2.01}, "O7": {"Vzz_1e21_V_per_m2": 13.5, "asymmetry": 0.06, "Vzz_axis": "towards a neighbouring Se", "isotope": "17O", "quadrupole_coupling_size_MHz": 8.33, "highest_NQR_line_MHz": 2.5}, "O8": {"Vzz_1e21_V_per_m2": 13.7, "asymmetry": 0.16, "Vzz_axis": "towards a neighbouring Se", "isotope": "17O", "quadrupole_coupling_size_MHz": 8.51, "highest_NQR_line_MHz": 2.54}}}, "ground_state": {"method": "r²SCAN+rVV10", "program": "our DFT code", "energy_above_hull_meV_per_atom": 0, "magnetic_order_without_4f_moments": "none"}, "notes_on_the_results": {"notes": ["In 10²¹ V/m², Vzz comes out as −5.84 (asymmetry 0.61) at Nd. That isn't given as a value, since the 4f electrons are frozen as a round shell, which leaves out their own gradient.", "By Löwdin's projections, O2's p orbital along the axis of Vzz holds 1.90 electrons, and the two across it 1.53 each on average; O3's p orbital along the axis of Vzz holds 1.40 electrons, and the two across it 1.79 each on average; O4's p orbital along the axis of Vzz holds 1.93 electrons, and the two across it 1.57 each on average. These counts move charge from anions to cations, so they compare only between sites with like neighbours, and to about 0.03 electron. In our tests such counts followed large changes of a gradient, but not always those of about 10%.", "Where the asymmetry is near 1, Vzz's sign and axis say little.", "The remaining notes are on the crystal's structure and ground state.", "The crystal's relaxation moved far from the starting structure."]}, "run_times": {"this_property": ["Our DFT code, r²SCAN+rVV10 single point with electric field gradients (64 atoms, 60 k-points): 88 s on 16 vCPUs (Intel Xeon).", "Our DFT code, r²SCAN+rVV10 single point (64 atoms, 60 k-points): 95 s on 16 vCPUs (Intel Xeon).", "Together these used 49 vCPU-minutes."]}}